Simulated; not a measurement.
{"formula": "K4Ag3Br10", "space_group": "I4/mmm", "property": "relaxed structure and formation energy", "method": {"name": "r²SCAN+rVV10", "program": "dft"}, "notes": ["A learned potential took the relaxation's first steps, and DFT finished it. No distortion of lower symmetry was looked for, except any that an order of spins or orbitals brings, so the crystal may be unstable against one.", "The hull is built from a list of measured and predicted phases of these elements, in the same method. Most of those were relaxed by a learned potential and then loosely by DFT, which in a few left the potential's cell as it was.", "In our tests the cohesive energies of 22 transition metals missed by 0.4 eV per atom on average, and a compound carries its elements' errors in proportion.", "The states at the Fermi level are averaged over about 0.1 eV.", "A label such as K1 counts that element's sites, in the structure's order.", "The formation energy is relative to bcc K, fcc Ag and solid Br₂.", "Our list of phases has no other structure of this formula, so none was compared."], "caution": "Some of these results are doubtful; see the notes after them.", "structure": {"cell": {"a": 5.301, "c": 37.208}, "sites": [["K", "4e", 0, 0, 0.3013], ["K", "4e", 0, 0, 0.4314], ["Ag", "2a", 0, 0, 0], ["Ag", "4e", 0, 0, 0.1431], ["Br", "4c", 0, 0.5, 0], ["Br", "4e", 0, 0, 0.071], ["Br", "4e", 0, 0, 0.2148], ["Br", "8g", 0, 0.5, 0.1391]], "relaxed_in": "r²SCAN+rVV10", "before_relaxation": {"source": "a calculated one from the Alexandria database", "space_group": "I4/mmm", "cell": {"a": 5.396, "c": 38.124}, "sites": [["K", "4e", 0, 0, 0.3005], ["K", "4e", 0, 0, 0.4312], ["Ag", "2a", 0, 0, 0], ["Ag", "4e", 0, 0, 0.1429], ["Br", "4c", 0, 0.5, 0], ["Br", "4e", 0, 0, 0.0703], ["Br", "4e", 0, 0, 0.2143], ["Br", "8g", 0, 0.5, 0.1388]]}}, "values": {"formation_energy_eV_per_atom": -1.105, "energy_above_hull_meV_per_atom": 22, "cohesive_energy_eV_per_atom": 2.75, "band_gap_eV": 0.0, "states_at_fermi_level_per_eV_per_atom": 0.29, "unenhanced_sommerfeld_coefficient_mJ_per_K2_per_mol_of_atoms": 0.68, "density_g_per_cm3": 4.06, "volume_Å3_per_atom": 30.75, "magnetic_order": "none", "dimensions_of_bonding": 3, "is_polar": false, "nearest_neighbours_Å": {"Ag–Br": 2.64, "K–Br": 3.22}, "neighbours": {"K1": "9 Br (1 at 3.22, 4 at 3.46 and 4 at 3.80 Å)", "K2": "12 Br (4 at 3.68, 4 at 3.73 and 4 at 3.75 Å) [KBr₁₂ cuboctahedron]", "Ag1 and Ag2": "6 Br at 2.64 to 2.68 Å [AgBr₆ octahedron, angles 87 to 93°]", "Br1, Br2 and Br4": "2 Ag at 2.64 to 2.68 Å (174 to 180° apart) and 4 K at 3.46 to 3.75 Å", "Br3": "1 Ag at 2.67 Å and 5 K (1 at 3.22 and 4 at 3.80 Å)"}, "lowest_mixture_of_other_formulas": [{"formula": "KAgBr3", "space_group": "Pnma", "share_of_atoms": 0.882, "formation_energy_eV_per_atom": -1.013, "structure_is_from": "Alexandria"}, {"formula": "KBr", "space_group": "Fm-3m", "share_of_atoms": 0.118, "formation_energy_eV_per_atom": -1.979, "structure_is_from": "the Materials Project"}], "energy_above_that_mixture_meV_per_atom": 22}, "notes_on_the_results": {"notes": ["Through its 6 Br, Ag1 shares corners with 6 Ag (Ag–Br–Ag 180°). Through its 6 Br, Ag2 shares corners with 5 Ag (Ag–Br–Ag 174 to 180°). That count leaves out K.", "The relaxed crystal is itself among the listed phases, one from Alexandria.", "No lower state came from starting with parallel or opposed spins.", "By the formula's charges, there are holes on its Ag or its anions, which r²SCAN+rVV10 may spread too far. So the real crystal may have moments or a gap, as most other salts with such holes do in our calculations."], "on_the_method": {"known_error": "On compounds with a large volume per atom in our tests, it missed measured formation enthalpies by 0.06 eV per atom and volumes by 1.7% on average. Its competing phases and elements may have used any of our builds. Put on one zero, their energies agreed within 0.13 meV per atom in nine of ten, but about one magnetic run in fifty ended in another state."}}, "run_times": {"relaxation_and_ground_state": ["The learned potential PET-MAD, first guess at the structure, which DFT may not use (17 atoms): 10 s on 4 vCPUs (Intel Xeon).", "r²SCAN+rVV10 single point, 4 runs (17 atoms): from 14 s (49 k-points, light settings) to 31 s (25 k-points, spin-polarised) on 4 vCPUs (Intel Xeon), summing to 79 s.", "r²SCAN+rVV10 single point, 13 runs (spin-polarised, light settings): from 6 s (17 atoms, 49 k-points) to 30 s (34 atoms, 32 k-points) on 16 vCPUs, summing to 3.0 min.", "r²SCAN+rVV10 relaxation, 2 runs (17 atoms): 13 s (200 k-points, 4 steps) and 25 s (81 k-points, 5 steps) on 16 vCPUs (AMD EPYC).", "r²SCAN+rVV10 single point with band energies (17 atoms, 128 k-points, bands at 62 k-points): 11 s on 16 vCPUs (AMD EPYC).", "Together these used 67 vCPU-minutes."]}}